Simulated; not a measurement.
{"formula": "Sc2Ru5AlSi2", "space_group": "P4/mbm", "property": "Mössbauer parameters", "of": {"nucleus": "99Ru"}, "method": {"name": "r²SCAN", "program": "dft", "known_error": "In our tests its isomer shifts missed 11 measured ones by 0.06 mm/s on average, of a range of 1.9."}, "notes": ["The parameters are for atoms at rest. Velocities are for the γ ray of 89.4 keV. The coupling is eQVzz, for the excited level's tabulated quadrupole moment Q of +231 mb (Stone, IAEA, INDC(NDS)-0833, 2021). A site's number counts its element's sites in the structure's order.", "The isomer shift is against Ru metal, from the density at the nucleus by a straight line that is fitted to the measured shifts of 11 sites. Four of those are complex ions, which we calculated in salts of our own choice. We haven't compared this nucleus's calculated couplings with measured ones."], "values": {"sites": {"Ru1": {"isomer_shift_mm_per_s": -0.26, "quadrupole_coupling_mm_per_s": 0.42, "Vzz_1e21_V_per_m2": 5.41, "asymmetry": 0.71, "Vzz_axis": "along c"}, "Ru2": {"isomer_shift_mm_per_s": -0.37, "quadrupole_coupling_mm_per_s": -0.17, "Vzz_1e21_V_per_m2": -2.18, "asymmetry": 0.12, "Vzz_axis": "at right angles to c"}}, "mean_isomer_shift_mm_per_s": -0.35}, "structure": {"cell": {"a": 9.673, "c": 3.157}, "sites": [["Sc", "4g", 0.1715, 0.6715, 0], ["Ru", "2c", 0, 0.5, 0.5], ["Ru", "8j", 0.0694, 0.2037, 0.5], ["Al", "2a", 0, 0, 0], ["Si", "4g", 0.3702, 0.8702, 0]], "relaxed_in": "r²SCAN", "starting_structure": "a calculated one from the Alexandria database"}, "ground_state": {"method": "r²SCAN", "program": "dft", "energy_above_hull_meV_per_atom": 0, "magnetic_order": "none"}, "notes_on_the_results": {"notes": ["At Ru2, a coarser mesh of k-points changes the quadrupole coupling by 0.04 mm/s.", "By Löwdin's projections, Ru1's d orbitals hold 7.60 electrons, and dxy + dx²−y² − (dxz + dyz)/2 − dz² is +0.16, with z along the axis of Vzz; Ru2's d orbitals hold 7.57 electrons, and dxy + dx²−y² − (dxz + dyz)/2 − dz² is −0.09, with z along the axis of Vzz. These counts move charge from anions to cations, so they compare only between sites with like neighbours, and to about 0.03 electron. A positive imbalance makes Vzz more positive, but uneven p orbitals, which aren't counted, often outweigh it."]}, "run_times": {"this_property": ["r²SCAN single point with electric field gradients, 2 runs (20 atoms): 10 s (288 k-points) and 17 s (640 k-points) on 16 vCPUs (AMD EPYC).", "r²SCAN single point (20 atoms, 288 k-points): 15 s on 16 vCPUs (AMD EPYC).", "Together these used 11 vCPU-minutes."]}}